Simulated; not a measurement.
{"formula": "C14H14Mn2NO8P", "space_group": "P-1", "property": "electric field gradients and quadrupole couplings", "method": {"name": "r²SCAN+rVV10", "program": "dft", "known_error": "In our tests on 74 crystals, 83 quadrupole couplings of various elements lay typically 10% from the measured ones, and within 25% four times in five, though small ones can be far off."}, "notes": ["The gradients are for atoms at rest. Vzz is the tensor's principal value of largest size. A coupling is the size of eQVzz/h, for the isotope's tabulated quadrupole moment Q (Stone, IAEA, INDC(NDS)-0833, 2021). A site's number counts its element's sites in the structure's order.", "Our tests had no ²H, and no ¹⁴N in a molecule. Where water or a CH₃, NH₃ or NH₄ group turns, a measured coupling is an average, and can be far smaller.", "The remaining notes are on the crystal's structure and ground state.", "In a crystal of molecules, the gap in r²SCAN+rVV10 was typically 35 to 45% narrower than by G₀W₀ in our tests."], "caution": "Some of these results are doubtful; see the notes after them.", "structure": {"cell": {"a": 6.512, "b": 9.431, "c": 15.026, "alpha": 104.06, "beta": 97, "gamma": 97.55}, "sites": [["N", "2i", 0.1304, 0.4636, 0.249], ["H", "2i", 0.0934, 0.2878, 0.3077], ["H", "2i", 0.1008, 0.442, 0.6104], ["H", "2i", 0.0881, 0.8333, 0.8122], ["H", "2i", 0.1108, 0.4091, 0.1061], ["H", "2i", 0.0958, 0.8386, 0.9298], ["H", "2i", 0.1247, 0.6112, 0.5775], ["H", "2i", 0.2226, 0.7103, 0.8596], ["H", "2i", 0.2354, 0.6086, 0.6903], ["H", "2i", 0.2801, 0.4017, 0.4607], ["H", "2i", 0.3268, 0.216, 0.2119], ["H", "2i", 0.3036, 0.1983, 0.0912], ["H", "2i", 0.2982, 0.5816, 0.444], ["H", "2i", 0.4379, 0.4515, 0.3818], ["H", "2i", 0.4529, 0.3594, 0.1704], ["Mn", "2i", 0.2505, 0.8515, 0.3454], ["Mn", "2i", 0.2967, 0.7364, 0.1497], ["C", "2i", 0.0101, 0.9147, 0.3051], ["C", "2i", 0.0498, 0.793, 0.1109], ["C", "2i", 0.1028, 0.4076, 0.3324], ["C", "2i", 0.0844, 0.7641, 0.8607], ["C", "2i", 0.1163, 0.3483, 0.1592], ["C", "2i", 0.1025, 0.5612, 0.6346], ["C", "2i", 0.1608, 0.857, 0.4534], ["C", "2i", 0.2918, 0.465, 0.4091], ["C", "2i", 0.275, 0.6071, 0.0404], ["C", "2i", 0.3118, 0.2766, 0.1587], ["C", "2i", 0.3919, 0.0342, 0.3539], ["C", "2i", 0.4473, 0.9013, 0.1332], ["C", "2i", 0.4652, 0.3263, 0.8101], ["C", "2i", 0.4965, 0.8023, 0.3902], ["P", "2i", 0.1668, 0.6375, 0.2491], ["O", "2i", 0.1036, 0.1749, 0.9181], ["O", "2i", 0.1008, 0.8577, 0.5225], ["O", "2i", 0.1374, 0.0393, 0.7161], ["O", "2i", 0.2603, 0.5209, 0.9697], ["O", "2i", 0.3188, 0.3702, 0.7843], ["O", "2i", 0.3481, 0.2249, 0.5788], ["O", "2i", 0.4593, -0.0044, 0.8794], ["O", "2i", 0.4797, 0.1505, 0.3588]], "relaxed_in": "r²SCAN+rVV10", "starting_structure": "a measured one from the Crystallography Open Database"}, "values": {"sites": {"N": {"Vzz_1e21_V_per_m2": -5.54, "asymmetry": 0.15, "isotope": "14N", "quadrupole_coupling_size_MHz": 2.74, "highest_NQR_line_MHz": 2.15}, "H1": {"Vzz_1e21_V_per_m2": 2.69, "asymmetry": 0.07, "isotope": "2H", "quadrupole_coupling_size_MHz": 0.186, "highest_NQR_line_MHz": 0.143}, "H2": {"Vzz_1e21_V_per_m2": 2.77, "asymmetry": 0.03, "isotope": "2H", "quadrupole_coupling_size_MHz": 0.191, "highest_NQR_line_MHz": 0.145}, "H3": {"Vzz_1e21_V_per_m2": 2.81, "asymmetry": 0.03, "isotope": "2H", "quadrupole_coupling_size_MHz": 0.194, "highest_NQR_line_MHz": 0.147}, "H4": {"Vzz_1e21_V_per_m2": 2.68, "asymmetry": 0.06, "isotope": "2H", "quadrupole_coupling_size_MHz": 0.185, "highest_NQR_line_MHz": 0.142}, "H5": {"Vzz_1e21_V_per_m2": 2.83, "asymmetry": 0.03, "isotope": "2H", "quadrupole_coupling_size_MHz": 0.195, "highest_NQR_line_MHz": 0.148}, "H6": {"Vzz_1e21_V_per_m2": 2.82, "asymmetry": 0.03, "isotope": "2H", "quadrupole_coupling_size_MHz": 0.195, "highest_NQR_line_MHz": 0.148}, "H7": {"Vzz_1e21_V_per_m2": 2.83, "asymmetry": 0.02, "isotope": "2H", "quadrupole_coupling_size_MHz": 0.196, "highest_NQR_line_MHz": 0.148}, "H8": {"Vzz_1e21_V_per_m2": 2.82, "asymmetry": 0.04, "isotope": "2H", "quadrupole_coupling_size_MHz": 0.195, "highest_NQR_line_MHz": 0.148}, "H9": {"Vzz_1e21_V_per_m2": 2.78, "asymmetry": 0.03, "isotope": "2H", "quadrupole_coupling_size_MHz": 0.192, "highest_NQR_line_MHz": 0.146}, "H10": {"Vzz_1e21_V_per_m2": 2.8, "asymmetry": 0.03, "isotope": "2H", "quadrupole_coupling_size_MHz": 0.194, "highest_NQR_line_MHz": 0.147}, "H11": {"Vzz_1e21_V_per_m2": 2.8, "asymmetry": 0.03, "isotope": "2H", "quadrupole_coupling_size_MHz": 0.193, "highest_NQR_line_MHz": 0.146}, "H12": {"Vzz_1e21_V_per_m2": 2.82, "asymmetry": 0.02, "isotope": "2H", "quadrupole_coupling_size_MHz": 0.195, "highest_NQR_line_MHz": 0.147}, "H13": {"Vzz_1e21_V_per_m2": 2.8, "asymmetry": 0.03, "isotope": "2H", "quadrupole_coupling_size_MHz": 0.194, "highest_NQR_line_MHz": 0.147}, "H14": {"Vzz_1e21_V_per_m2": 2.81, "asymmetry": 0.04, "isotope": "2H", "quadrupole_coupling_size_MHz": 0.194, "highest_NQR_line_MHz": 0.147}, "Mn1": {"Vzz_1e21_V_per_m2": -1.64, "asymmetry": 0.88, "Vzz_axis": "at 51° to its shortest bond (to C)", "isotope": "55Mn", "quadrupole_coupling_size_MHz": 13.1, "highest_NQR_line_MHz": 3.54}, "Mn2": {"Vzz_1e21_V_per_m2": -2.77, "asymmetry": 0.88, "Vzz_axis": "at 63° to its shortest bond (to C)", "isotope": "55Mn", "quadrupole_coupling_size_MHz": 22.1, "highest_NQR_line_MHz": 5.97}, "C1": {"Vzz_1e21_V_per_m2": -6.79, "asymmetry": 0.06}, "C2": {"Vzz_1e21_V_per_m2": -6.81, "asymmetry": 0.06}, "C3": {"Vzz_1e21_V_per_m2": 3.61, "asymmetry": 0.19}, "C4": {"Vzz_1e21_V_per_m2": 0.78, "asymmetry": 0.17}, "C5": {"Vzz_1e21_V_per_m2": 3.76, "asymmetry": 0.23}, "C6": {"Vzz_1e21_V_per_m2": 0.89, "asymmetry": 0.15}, "C7": {"Vzz_1e21_V_per_m2": -6.43, "asymmetry": 0.13}, "C8": {"Vzz_1e21_V_per_m2": 0.82, "asymmetry": 0.16}, "C9": {"Vzz_1e21_V_per_m2": -6.35, "asymmetry": 0.14}, "C10": {"Vzz_1e21_V_per_m2": 0.73, "asymmetry": 0.22}, "C11": {"Vzz_1e21_V_per_m2": -6.6, "asymmetry": 0.17}, "C12": {"Vzz_1e21_V_per_m2": -6.7, "asymmetry": 0.13}, "C13": {"Vzz_1e21_V_per_m2": -6.64, "asymmetry": 0.07}, "C14": {"Vzz_1e21_V_per_m2": -6.69, "asymmetry": 0.06}, "P": {"Vzz_1e21_V_per_m2": 13.6, "asymmetry": 0.73}, "O1": {"Vzz_1e21_V_per_m2": -1.3, "asymmetry": 0.81, "isotope": "17O", "quadrupole_coupling_size_MHz": 0.807, "highest_NQR_line_MHz": 0.22}, "O2": {"Vzz_1e21_V_per_m2": 0.79, "asymmetry": 0.66, "isotope": "17O", "quadrupole_coupling_size_MHz": 0.489, "highest_NQR_line_MHz": 0.137}, "O3": {"Vzz_1e21_V_per_m2": -1.25, "asymmetry": 0.82, "isotope": "17O", "quadrupole_coupling_size_MHz": 0.775, "highest_NQR_line_MHz": 0.211}, "O4": {"Vzz_1e21_V_per_m2": 0.8, "asymmetry": 0.29, "isotope": "17O", "quadrupole_coupling_size_MHz": 0.494, "highest_NQR_line_MHz": 0.146}, "O5": {"Vzz_1e21_V_per_m2": 0.67, "asymmetry": 0.62, "isotope": "17O", "quadrupole_coupling_size_MHz": 0.414, "highest_NQR_line_MHz": 0.117}, "O6": {"Vzz_1e21_V_per_m2": -1.05, "asymmetry": 0.35, "isotope": "17O", "quadrupole_coupling_size_MHz": 0.65, "highest_NQR_line_MHz": 0.19}, "O7": {"Vzz_1e21_V_per_m2": -1.45, "asymmetry": 0.97, "isotope": "17O", "quadrupole_coupling_size_MHz": 0.9, "highest_NQR_line_MHz": 0.239}, "O8": {"Vzz_1e21_V_per_m2": 1.57, "asymmetry": 0.35, "isotope": "17O", "quadrupole_coupling_size_MHz": 0.97, "highest_NQR_line_MHz": 0.285}}}, "ground_state": {"method": "r²SCAN+rVV10", "program": "dft", "energy_above_hull_meV_per_atom": 367, "magnetic_order": "none"}, "notes_on_the_results": {"notes": ["By Löwdin's projections, Mn1's d orbitals hold 6.08 electrons, and dxy + dx²−y² − (dxz + dyz)/2 − dz² is −0.05, with z along the axis of Vzz; Mn2's d orbitals hold 6.08 electrons, and dxy + dx²−y² − (dxz + dyz)/2 − dz² is −0.09, with z along the axis of Vzz. These counts move charge from anions to cations, so they compare only between sites with like neighbours, and to about 0.03 electron. A positive imbalance makes Vzz more positive, but uneven p orbitals, which aren't counted, often outweigh it.", "Where the asymmetry is near 1, Vzz's sign and axis say little.", "The remaining notes are on the crystal's structure and ground state.", "Its volume ends 6% smaller than in the measured structure from which it began. The calculation leaves out thermal and zero-point expansion."]}, "run_times": {"this_property": ["r²SCAN+rVV10 single point with electric field gradients (80 atoms, 48 k-points): 1.8 min on 16 vCPUs (Intel Xeon).", "r²SCAN+rVV10 single point (80 atoms, 48 k-points): 1.8 min on 16 vCPUs (Intel Xeon).", "Together these used 58 vCPU-minutes."]}}